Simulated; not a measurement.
{"formula": "WSe2", "space_group": "P6_3/mmc", "property": "the optical frequencies, with the atoms that move in each", "method": {"name": "lattice dynamics at Γ, starting from the crystal as relaxed in r²SCAN+D3", "program": "our DFT code", "run_in": "r²SCAN+D3", "as_run": ["Our DFT code calculated the vibrations at Γ by perturbation theory in r²SCAN+D3, for the relaxed crystal."], "in_general": "The harmonic frequencies at the zone centre of the primitive cell are calculated in the ground state's own method and magnetic order, for a metal or an insulator. They leave out the longitudinal shift, anharmonicity and the rest of the zone, so they can't show that a crystal is stable. Against 15 or more crystals' measurements, r²SCAN's and HSE06's highest frequency was typically 2 or 3% off, more if soft. Our DFT code gives the force constants, or VASP the forces on displaced atoms, from which our own scripts take them. The scripts impose the crystal's symmetry and the acoustic sum rule, and find the modes."}, "notes": ["Our DFT code calculated the vibrations at Γ by perturbation theory in r²SCAN+D3, for the relaxed crystal."], "values": {"lowest_optical_vibration_at_Γ_in_cm⁻¹": 22, "highest_vibration_at_Γ_without_the_longitudinal_shift_in_cm⁻¹": 311}, "structure": {"cell": {"a": 3.297, "c": 13.076}, "sites": [["W", "2c", "1/3", "2/3", 0.25], ["Se", "4f", "1/3", "2/3", 0.6227]], "relaxed_in": "r²SCAN+D3", "starting_structure": "a measured one from the Crystallography Open Database"}, "notes_on_the_results": {"notes": ["Optical vibrations at Γ in cm⁻¹, each with the element that has the largest share of its kinetic energy: 22 (×2, 54% W), 39 (55% W), 175 (×2, 100% Se), 177 (×2, 100% Se), 249 (×2, 54% Se), 249 (×2, 54% Se), 252 (100% Se), 256 (100% Se), 309 (54% Se), 311 (55% Se). In a polar crystal these are the transverse frequencies.", "Each element's frequency in cm⁻¹, if one of its atoms moved in every primitive cell, all in step, with the other atoms held, as a root mean square over sites and directions: W 184 and Se 202. That leaves out the forces between an atom and its own copies, the nearest 3.3 Å away, so an atom that moved alone could be far faster. The root mean square of all the frequencies at Γ, with the three acoustic ones as zero, is 196 cm⁻¹."]}, "run_times": {"this_calculation": ["Our DFT code, r²SCAN+D3 DFPT Γ-point phonons with their ground state (6 atoms, 128 k-points): 26 s on 4 vCPUs (AMD EPYC)."]}}